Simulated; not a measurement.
{"formula": "ZnSiN2", "space_group": "Pna2_1", "property": "spin–orbit splittings at the band edges", "method": {"name": "r²SCAN with spin–orbit coupling", "program": "dft", "known_error": "In our tests on 11 semiconductors with no atom heavier than tellurium, r²SCAN's split-off energies were typically 5% under the measured ones (in Carrier and Wei, arXiv:cond-mat/0403409), while its gaps are usually too narrow, and its spin splittings have had only one test against measurement (Sakano et al., arXiv:1205.3005)."}, "notes": ["The bands, and so the gap, were made self-consistent with spin–orbit coupling, with no atom moved.", "Coordinates of k are in the reciprocal axes of the conventional cell.", "The remaining notes are on the crystal's structure and ground state.", "The gap in r²SCAN is typically 20 to 30% too narrow, by our tests."], "structure": {"cell": {"a": 5.235, "b": 6.254, "c": 5.022}, "sites": [["Zn", "4a", 0.0837, 0.1245, 0], ["Si", "4a", 0.0727, 0.6251, 0.0009], ["N", "4a", 0.0555, 0.5988, 0.3468], ["N", "4a", 0.1077, 0.1519, 0.4055]], "relaxed_in": "r²SCAN", "starting_structure": "a calculated one from the Materials Project"}, "values": {"r²SCAN_gap_without_the_coupling_eV": 3.87, "r²SCAN_gap_with_the_coupling_eV": 3.87, "valence_top_at": "zone-boundary point k = (0, 0.5, 0.5)", "conduction_bottom_at": "Γ", "valence_spin_splitting_meV": 0, "valence_spin_splitting_coefficient_α_eV_Å": "under 0.05", "conduction_spin_splitting_meV": 0, "conduction_spin_splitting_coefficient_α_eV_Å": "under 0.05"}, "ground_state": {"method": "r²SCAN", "program": "dft", "energy_above_hull_meV_per_atom": 0, "magnetic_order": "none"}, "notes_on_the_results": {"notes": ["Without the coupling, neither edge is a threefold level that lies clear of the other bands, so no split-off energy is given.", "Spins at the valence edge: the band's two branches lie within 1 meV of each other. Near the zone-boundary point k = (0, 0.5, 0.5) they have no splitting that is linear in k, or one with a coefficient under 0.05 eV Å.", "Spins at the conduction edge: the band's two branches lie within 1 meV of each other. Near Γ they have no splitting that is linear in k, or one with a coefficient under 0.05 eV Å."]}, "run_times": {"this_property": ["r²SCAN+SOC single point with band energies (16 atoms, 72 k-points, with a search for the band edges): 3.4 min on 16 vCPUs (AMD EPYC)."]}}